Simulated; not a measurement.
{"formula": "SbO2(OH)", "space_group": "Fdd2", "property": "refractive index and optical absorption", "method": {"name": "r²SCAN by independent particles, moved to HSE06's gap, without excitons, local fields, phonons or spin–orbit coupling", "program": "dft", "known_error": "In our tests on 54 crystals with direct gaps over 1.2 eV, it missed the refractive index measured below the gap by 3% on average, while Abbe numbers were about a quarter too high, and absorption near the edge was often only half the measured."}, "notes": ["If p, d or f levels of Sb form a band edge, spin–orbit coupling mixes them, which can brighten a weak or forbidden transition, though not one that parity forbids, and can shrink the spread between polarisations.", "The onsets share the error of HSE06's gap. In our tests on 31 oxides and halides of Zn, Cd, Ga, In, Ge, Sn or Sb, HSE06's gap was nearly always narrower than the measured one, by 0.55 eV on average.", "The remaining notes are on the crystal's structure and ground state.", "The gap in r²SCAN is typically 20 to 30% too narrow, by our tests."], "structure": {"cell": {"a": 9.899, "b": 10.651, "c": 10.633}, "sites": [["Sb", "16b", 0.1246, 0.1249, 0], ["O", "8a", 0, 0, 0.0589], ["O", "8a", 0, 0, 0.6858], ["O", "16b", 0.0048, 0.3133, 0.3781], ["O", "16b", 0.0361, 0.2549, 0.1206], ["H", "16b", 0.0326, 0.1996, 0.5741]], "relaxed_in": "r²SCAN", "starting_structure": "a calculated one from the Materials Project"}, "values": {"refractive_index_at_long_wavelengths": 1.67, "electronic_permittivity": 2.8, "refractive_index_at_589_nm": 1.7, "refractive_index_at_589_nm_by_polarisation": {"along a": 1.71, "along b": 1.69, "along c": 1.69}, "birefringence_at_long_wavelengths": 0.019, "birefringence_at_589_nm": 0.021, "abbe_number": 33, "onset_of_direct_absorption_at_1_per_μm_eV": 4.08, "onset_above_band_gap_eV": 0.92, "onset_of_direct_absorption_at_10_per_μm_eV": 4.96, "direct_absorption_at_589_nm_per_μm": 0, "efficiency_of_an_ideal_solar_cell_0.5_μm_thick_by_direct_absorption_percent": 0.1}, "ground_state": {"method": "r²SCAN", "program": "dft", "energy_above_hull_meV_per_atom": 25, "magnetic_order": "none"}, "notes_on_the_results": {"notes": ["Every transition is moved up by 1.00 eV, which makes the least direct gap 3.16 eV, as in HSE06. That is also its band gap.", "The transition across r²SCAN's least direct gap, at Γ, is forbidden or nearly so: its Kane energy 2|p|²/m is under 0.01 eV. The first transition at that point whose mean Kane energy is 1 eV or more lies 0.89 eV higher.", "Direct absorption that is under 1 per μm, but can still matter in a thick piece, begins at the least direct gap of 3.16 eV.", "Some polarisation reaches 1 per μm at 4.06 eV, and at 4.26 eV all of them do, a spread of 0.20 eV. By axis, it is first reached at 4.26 eV along a, 4.06 eV along b and 4.07 eV along c.", "Up to 10 eV, the mean ε₂, smoothed by 0.1 eV, has a peak of 1.0 at 6.0 eV.", "Sunlight (AM1.5G) offers 1.2 mA/cm² above the band gap of 3.16 eV, of which a film 500 nm thick on a mirror, with no reflection at its front, absorbs 0.0. With only the radiative loss of a perfect absorber with that gap, a film's efficiency would be 0.1%.", "The remaining notes are on the crystal's structure and ground state.", "An estimate puts this formula's other structure higher. It rests on a stored DFT result in the DFT code's r²SCAN+D4, shifted by a fit to the scale of the DFT code's r²SCAN. Only the shift depends on a structure that a learned potential relaxed."]}, "run_times": {"this_property": ["HSE06 single point with band energies (20 atoms, 45 k-points, bands at 4 k-points): 94 s on 16 vCPUs (AMD EPYC).", "r²SCAN single point with independent-particle optics (20 atoms, 4×4×4 k-mesh, 129 bands, k·p interpolation between the k-points): 71 s on 4 vCPUs (Intel Xeon).", "r²SCAN single point with independent-particle optics (20 atoms, 4×4×4 k-mesh, 1 k-point for the optics, 29 empty bands): 41 s on 4 vCPUs (Intel Xeon).", "Together these used 33 vCPU-minutes."]}}